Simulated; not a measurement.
{"material": "amorphous Ga₂₈Se₇₂", "family": "selector and phase-change alloys", "design": {"base": "Se", "second": "Ga", "second_percent": 28, "third": null, "third_percent": 0, "fourth": null, "fourth_percent": 0}, "nominal_atomic_percent": {"Ga": 28.0, "Se": 72.0}, "method": "One cell of this glass, which learned potentials quenched from the melt and DFT then relaxed. One cell's values scatter about the glass's. The melts were cooled under a load, which was chosen to bring six trial glasses near their measured densities. So fast a quench leaves more disorder than a real glass has, and the composition may really crystallise or unmix. VASP then calculated the cells in r²SCAN+rVV10 at one k-point, without spin. A cell counts as relaxed if no force is over 0.15 eV/Å. A learned potential proposes how the ions follow a strain or a field, and directions in which it slides are pinned. That can leave one cell's modulus a fifth too high. The moduli are Voigt's averages, an upper bound. Neighbours are counted within 0.4 Å of the sum of their covalent radii but not across four-membered rings, and their means are over the atoms. The mean bond length averages each kind of bond's median. The formation energy is from the elements' crystals and molecules, whose runs had their own cutoff and k-meshes, with no correction. The electrons' responses are plain r²SCAN's. The spectrum is of independent electrons on a finer mesh, with the empty bands raised by HSE06's shift. Tauc's line is fitted where α is 100,000 to 400,000 per cm. The index is at 1550 nm, from that spectrum alone. The index leaves out the defects' absorption, below the Tauc gap or under 0.25 eV in r²SCAN. A nearly gapless cell's index can be a fifth from the others'.", "check_against_measurements": {"summary": "Against measurements on chalcogenide films and glasses, this method's mean error, and its root-mean-square error in a change, were: density 3% low and 4% (32 cases, and 1 with no value); Young's modulus 14% low and 20% (32 cases); index 7% high and 11% (18 cases); dielectric constant κ 4% high and 24% (8 cases, and 2 with no value); Tauc gap 22% low and 29% (27 cases). Over amorphous materials of all sorts, they were 1% high and 2% for 50 bond lengths, and 1% high and 13% for 53 coordination numbers. Between like materials the Tauc gap did no better than predicting no change. There were too few cases to judge dielectric constant κ. No formation energy or thermal conductivity was compared.", "properties": {"density": {"bar": "met", "least_change_taken_as_resolved": "10%"}, "Young's modulus": {"bar": "missed, with an error in a change of 20%, against a bar of 13% and 44% for predicting no change", "least_change_taken_as_resolved": "22%"}, "refractive index": {"bar": "missed, with an error in a change of 11%, against a bar of 3.5% and 22% for predicting no change", "least_change_taken_as_resolved": "13%"}, "mean bond length": {"bar": "missed, with an error in a change of 2.7% among films, against a bar of 2% and 22% for predicting no change", "least_change_taken_as_resolved": "4%"}, "mean coordination number": {"bar": "missed, with an error in a change of 13% (15% among films), against a bar of 10% and 69% for predicting no change", "least_change_taken_as_resolved": "17%"}}, "failed": {"Tauc gap, between like materials": "an error in a change of 29%, against a bar of 9% and 24% for predicting no change"}}, "atoms_in_the_cell": {"Ga": 28, "Se": 72}, "density_g_per_cm3": 4.695, "youngs_modulus_gpa": 28.865, "mean_coordination": 2.76, "mean_bond_length_angstrom": 2.424, "formation_energy_ev_per_atom": -0.37, "bulk_modulus_gpa": 21.161, "shear_modulus_gpa": 11.341, "failures": [], "structure_from_the_learned_potential": {"cubic_cell_side_angstrom": 13.933, "positions_angstrom": {"Ga": [[7.364, 9.863, 2.99], [10.446, 4.65, 1.674], [1.288, 13.522, 13.457], [2.381, 8.591, 10.124], [4.823, 11.34, 0.971], [7.524, 4.914, 11.063], [6.962, 11.541, 6.886], [13.42, 9.807, 3.27], [9.774, 11.217, 8.686], [9.156, 0.976, 7.162], [9.592, 7.41, 12.932], [4.731, 4.222, 4.383], [12.724, 8.739, 11.088], [8.557, 8.526, 6.2], [8.111, 12.553, 0.576], [12.055, 13.311, 1.185], [9.946, 1.949, 13.399], [12.976, 7.027, 0.403], [10.046, 7.382, 9.212], [3.93, 5.646, 9.157], [2.316, 6.914, 2.117], [1.398, 9.782, 13.796], [13.672, 13.696, 4.016], [12.945, 12.643, 8.223], [6.871, 3.678, 7.599], [5.916, 1.108, 5.471], [8.474, 3.643, 4.445], [12.343, 9.424, 6.611]], "Se": [[2.169, 7.808, 4.329], [12.656, 1.329, 5.562], [1.465, 3.14, 4.43], [12.156, 11.974, 3.266], [2.303, 11.811, 0.919], [8.052, 13.025, 8.441], [0.711, 0.037, 9.246], [3.742, 7.181, 7.31], [8.789, 9.388, 10.061], [13.202, 1.383, 2.137], [3.257, 3.468, 1.425], [12.885, 3.381, 9.587], [4.415, 5.452, 2.226], [7.658, 11.896, 4.566], [2.269, 1.237, 5.685], [8.256, 12.684, 12.072], [0.437, 5.489, 1.565], [4.058, 10.295, 9.658], [9.827, 0.291, 1.3], [1.839, 10.036, 3.707], [8.167, 7.89, 3.999], [1.567, 7.816, 7.948], [2.816, 10.996, 7.798], [5.401, 1.819, 7.676], [5.056, 9.676, 2.624], [7.566, 2.415, 13.398], [11.59, 11.881, 9.971], [10.618, 4.277, 5.439], [2.713, 13.313, 8.043], [7.268, 7.787, 13.45], [0.877, 4.52, 10.125], [9.306, 6.485, 7.199], [6.719, 4.996, 5.533], [11.532, 3.624, 13.788], [13.853, 11.259, 6.542], [2.109, 13.472, 4.108], [6.387, 5.584, 9.04], [10.625, 7.059, 1.154], [13.135, 9.425, 0.815], [0.801, 10.101, 11.351], [4.44, 1.148, 12.802], [9.129, 3.091, 8.19], [2.674, 0.115, 11.569], [6.576, 5.565, 13.169], [11.265, 13.744, 6.666], [2.573, 4.357, 13.318], [6.008, 12.309, 11.579], [1.016, 1.723, 0.593], [12.992, 12.74, 13.04], [8.225, 4.04, 2.155], [8.313, 1.22, 4.906], [7.496, 2.513, 11.034], [6.801, 9.34, 7.706], [2.687, 4.766, 5.599], [11.969, 4.587, 3.59], [10.466, 9.52, 11.978], [5.427, 12.56, 5.25], [10.49, 1.198, 11.132], [12.359, 8.152, 4.614], [5.06, 2.067, 3.49], [8.947, 10.465, 1.321], [3.388, 6.719, 11.188], [3.016, 8.124, 0.183], [10.131, 10.435, 6.433], [12.355, 8.026, 8.762], [4.338, 3.339, 11.989], [2.66, 3.57, 8.851], [12.808, 1.493, 11.136], [9.843, 5.792, 11.088], [13.129, 6.607, 12.014], [5.369, 10.37, 12.712], [6.01, 13.355, 1.365]]}}, "structure_relaxed_by_dft": {"cubic_cell_side_angstrom": 13.928, "positions_angstrom": {"Ga": [[7.332, 9.813, 2.999], [10.512, 4.669, 1.72], [1.244, 13.551, 13.421], [2.423, 8.581, 10.043], [4.889, 11.29, 0.839], [7.572, 4.863, 11.03], [6.964, 11.453, 6.936], [13.437, 9.88, 3.227], [9.79, 11.169, 8.661], [9.114, 0.896, 7.161], [9.683, 7.387, 12.857], [4.627, 4.214, 4.513], [12.736, 8.644, 11.088], [8.58, 8.433, 6.215], [8.135, 12.504, 0.582], [12.039, 13.352, 1.158], [9.913, 2.019, 13.453], [12.99, 7.037, 0.441], [10.069, 7.342, 9.147], [3.938, 5.621, 9.105], [2.243, 6.942, 2.194], [1.413, 9.731, 13.705], [13.607, 13.795, 3.978], [12.866, 12.633, 8.167], [6.872, 3.615, 7.632], [5.817, 1.031, 5.597], [8.448, 3.505, 4.45], [12.344, 9.374, 6.619]], "Se": [[2.24, 7.995, 4.329], [12.781, 1.359, 5.793], [1.255, 3.396, 4.311], [12.122, 12.037, 3.266], [2.406, 11.757, 0.694], [8.045, 12.964, 8.463], [0.577, 0.262, 9.022], [3.84, 7.114, 7.218], [8.754, 9.323, 9.959], [13.202, 1.437, 2.086], [3.776, 3.615, 1.314], [12.88, 3.461, 9.395], [4.476, 5.613, 2.402], [7.508, 11.829, 4.588], [1.893, 1.571, 5.647], [8.408, 12.593, 12.091], [0.433, 5.468, 1.63], [4.065, 10.36, 9.674], [9.787, 0.313, 1.312], [1.858, 10.178, 3.6], [7.979, 7.809, 4.047], [1.678, 7.869, 7.822], [2.586, 11.042, 7.963], [5.351, 1.789, 7.804], [5.045, 9.606, 2.49], [7.566, 2.671, 13.56], [11.584, 11.872, 9.964], [10.717, 3.833, 5.38], [2.654, 13.374, 8.114], [7.314, 7.726, 13.555], [0.882, 4.474, 10.182], [9.456, 6.419, 7.109], [6.729, 4.902, 5.562], [11.567, 3.633, 13.804], [13.847, 11.224, 6.539], [2.033, 13.617, 4.249], [6.399, 5.55, 9.038], [10.604, 7.074, 1.152], [13.148, 9.452, 0.778], [0.807, 10.044, 11.28], [4.305, 1.177, 12.837], [9.131, 3.004, 8.199], [2.563, 0.272, 11.512], [6.501, 5.62, 13.101], [11.202, 13.693, 6.538], [2.822, 4.439, 13.274], [6.299, 11.905, 11.353], [1.266, 1.605, 0.856], [12.954, 12.793, 13.001], [8.263, 4.084, 2.193], [8.176, 1.111, 4.922], [7.357, 2.462, 11.176], [6.861, 9.246, 7.806], [2.58, 4.962, 5.637], [11.936, 4.891, 3.734], [10.512, 9.476, 11.924], [5.294, 12.467, 5.407], [10.395, 1.261, 11.152], [12.358, 8.212, 4.539], [4.762, 1.992, 3.705], [8.97, 10.436, 1.384], [3.363, 6.684, 11.129], [3.01, 8.053, 0.212], [10.133, 10.383, 6.407], [12.406, 7.938, 8.743], [4.412, 3.316, 11.826], [2.56, 3.61, 8.736], [12.675, 1.689, 11.067], [9.869, 5.732, 11.053], [13.198, 6.539, 12.067], [5.605, 10.12, 12.689], [6.006, 13.325, 1.282]]}}, "run_times": ["melt and quench on a learned NEP in LAMMPS, and an anneal on PET-MAD-S 1.6, 6 runs (100 atoms): 808 to 956 s each on 4 vCPUs (AMD EPYC, Intel Xeon).", "r²SCAN+rVV10 relaxation in VASP, 6 runs (100 atoms): 788 to 2,139 s each on 16 vCPUs (AMD EPYC, Intel Xeon).", "a step, with no result, 4 runs: 57 to 136 s each on 16 vCPUs (AMD EPYC, Intel Xeon).", "r²SCAN+rVV10 elastic constants in VASP, 6 runs (100 atoms): 795 to 1,301 s each on 16 vCPUs (AMD EPYC).", "HSE06 levels in VASP, 4 runs (100 atoms): 202 to 1,416 s each on 16 vCPUs (AMD EPYC, Intel Xeon).", "r²SCAN optical spectrum in VASP, 4 runs (100 atoms): 463 to 768 s each on 16 vCPUs (AMD EPYC, Intel Xeon)."]}